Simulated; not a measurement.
{"title": "Diffusion of W through NbAl₃, by Al vacancies", "series": ["Guests in NbAl₃, on the Al site", "W in intermetallic compounds, on a host atom's site"], "method": "Plane-wave PAW DFT in our DFT code, in a neutral periodic cell of the ideal crystal, of fixed size, at 0 K, with no zero-point energy or spin–orbit coupling. The learned potential PET-OMat-S 1.0 proposed starting structures, and gives none of the values. r²SCAN relaxed them with quicker settings: a 2×2×2 k-mesh, a smearing of 0.2 eV, coarser grids, larger cores for a host's late metals, and plane waves that fade out around 390 eV. r²SCAN's energies are single points at those structures, on a 6×6×5 mesh (interpolated from a coarser one) with that cutoff at 390 eV and a search for lower electronic and magnetic states, and are extrapolated from a smearing of 0.1 eV to none. PBEsol, RPBE and optB86b-vdW gave single points on the coarse mesh, with spin only where r²SCAN has moments and with those structures stretched to each one's own lattice, and take r²SCAN's correction for the mesh.", "search": "The potential found 21 forms and tried 78 paths between them. r²SCAN then made 15 relaxations, screened the saddles that could matter by single points, and made 4 climbing-image elastic bands, from bent starts. No saddle's vibrations were calculated. The search allows one vacancy, within 5.2 Å of the guest, and at most one host atom on a wrong site, so it leaves out clusters of vacancies. This is diffusion through the perfect lattice, while in a real film grain boundaries are often much faster.", "definitions": "The migration barrier is the highest saddle of the lowest path found on which the guest can travel without end, over the defect's lowest form. The pair has to travel as a whole, so the vacancy must also get round the guest, or leave it and come back. A binding energy is positive where the two attract. The activation energies are the highest saddle over the lone guest on its site, with and without the cost of making the vacancy, and hold at low temperature while few guests are paired. But where a vacancy costs less than the binding energy, most guests on these sites are paired in equilibrium, so the one with equilibrium vacancies counts from the pair, and equals the migration barrier. Clusters aren't allowed for. A guest that prefers another sort of site has to pay that difference too. A removed host atom goes to a reservoir at either of two limits. Each is where the host meets that pure element (body-centred cubic Nb; face-centred cubic Al) or, if that comes first, where the other element's vacancies cost nothing. Each method has its own limits, which are named as in r²SCAN. These are outer bounds, which ignore antisites, the host's other compounds and any that the guest would form. A relaxation volume is by how much the defect would swell the crystal at a fixed shape (which the bulk modulus also assumes), and directions are on the conventional cell's three axes.", "known_errors": "Against measurements, the main method's activation energies with equilibrium vacancies, taken at a pure element's chemical potential or midway between the two and not at these records' narrower limits, were 51% off on average (2.25 eV, and at worst 101% too high, for Mo in MoSi₂) for 10 cases in TiC, ZrC, NbC, NiAl, MoSi₂, TiSi₂, CoSi₂ and TiN, and 9 were too high. That misses our mark for the values. The other functionals erred alike. The cell's size and the search's limits explain a part. The rest, which wasn't tested, is probably that real samples are off stoichiometry, and diffuse by clusters of defects or along boundaries. So diffusion in a real film may be many decades faster. The barrier wasn't checked apart from the other terms. In tests, a final mesh 1.6 times as dense moved 9 barriers by 0.01 eV on average (0.4% of their size, and 0.03 eV at most), and 21 vacancies' formation energies by 0.03 eV on average (1.4% of their size, and 0.13 eV at most). Cells of twice the size moved 14 barriers by 0.09 eV on average (3.0% of their size, and 0.39 eV at most), and 12 vacancies' formation energies by 0.07 eV on average (2.3% of their size, and 0.29 eV at most). VASP in our DFT code's place moved 7 barriers by 0.01 eV on average (0.3% of their size, and 0.02 eV at most), and 4 vacancies' formation energies by 0.01 eV on average (0.3% of their size, and 0.02 eV at most). The search can miss a lower path or form. Of 53 routes that a test searched again, twice as hard and with other potentials, 4 ended with a saddle or a resting form over 0.1 eV lower, and 2 with one that much higher, by up to 23% of the barrier. Binding energies are less sure in proportion. The denser mesh moved 7 of them by 0.03 eV on average (9% of their size, and 0.06 eV at most), and the larger cells moved 10 by 0.04 eV (10%, and 0.14 eV at most).", "doubts": ["Some of these results are doubtful; see the notes after them."], "host": {"name": "NbAl₃", "structure": "TiAl₃ type", "space_group": "I4/mmm (139)", "r²SCAN lattice constants, Å": [3.835, 3.835, 8.579], "r²SCAN bulk modulus, GPa": 136, "supercell": "108 sites, at least 11.5 Å from their images", "formation energy, eV per atom": {"r²SCAN": -0.48, "PBEsol": -0.42, "RPBE": -0.42, "optB86b-vdW": -0.42}, "r²SCAN mean Bader charges, e": {"Nb": -0.58, "Al": 0.19}, "r²SCAN chemical potentials, in eV from the pure elements'": {"Nb-rich": {"Nb": 0.0, "Al": -0.64}, "Al-rich": {"Nb": -1.93, "Al": 0.0}}}, "values": {"migration barrier, eV": {"r²SCAN": 1.47, "PBEsol": 1.25, "RPBE": 1.22, "optB86b-vdW": 1.22}, "vacancy's formation energy, eV": {"against pure Al": {"r²SCAN": 2.42, "PBEsol": 2.29, "RPBE": 2.06, "optB86b-vdW": 2.18}, "Nb-rich": {"r²SCAN": 1.78, "PBEsol": 1.73, "RPBE": 1.5, "optB86b-vdW": 1.62}, "Al-rich": {"r²SCAN": 2.42, "PBEsol": 2.29, "RPBE": 2.06, "optB86b-vdW": 2.18}}, "activation energy with equilibrium vacancies, eV": {"Nb-rich": {"r²SCAN": 2.48, "PBEsol": 2.3, "RPBE": 2.09, "optB86b-vdW": 2.16}, "Al-rich": {"r²SCAN": 3.12, "PBEsol": 2.87, "RPBE": 2.65, "optB86b-vdW": 2.72}}, "binding energy of the lowest pair, eV": {"r²SCAN": 0.77, "PBEsol": 0.67, "RPBE": 0.63, "optB86b-vdW": 0.68}, "activation energy at a fixed concentration of vacancies, eV": {"r²SCAN": 0.7, "PBEsol": 0.57, "RPBE": 0.59, "optB86b-vdW": 0.54}, "the path's highest hop that moves the guest": {"in which": "the guest moves 2.28 Å", "its top over the lowest pair, eV": {"r²SCAN": 1.37, "PBEsol": 1.17, "RPBE": 1.17, "optB86b-vdW": 1.17}}, "directions": "That barrier is for travel within the (0 0 1) plane or any equivalent. A vacancy that goes further than 5.2 Å from the guest wasn't tried, and might open more directions at that barrier.", "migration barrier in all three dimensions (an upper bound), eV": {"r²SCAN": 1.99, "PBEsol": 1.8, "RPBE": 1.72, "optB86b-vdW": 1.76}, "agreement": "r²SCAN, PBEsol, RPBE and optB86b-vdW put the migration barrier from 1.22 to 1.47 eV, a spread of 17% of r²SCAN's value."}, "rates": {"about": "Each is log₁₀ of a rate in s⁻¹, as ν exp(−E/kT) with that functional's energy. ν is 4.8 THz, the frequency in a sine-shaped well of the limiting hop's r²SCAN height, length and mass. That leaves out the entropy and the number of equivalent hops, which can add two or more decades, and an error of 0.1 eV is 0.75 decades at 400 °C.", "one pair's passages over the highest saddle": {"100 °C": {"r²SCAN": -7.1, "PBEsol": -4.2, "RPBE": -3.8, "optB86b-vdW": -3.8}, "400 °C": {"r²SCAN": 1.7, "PBEsol": 3.3, "RPBE": 3.5, "optB86b-vdW": 3.5}, "800 °C": {"r²SCAN": 5.8, "PBEsol": 6.8, "RPBE": 6.9, "optB86b-vdW": 6.9}}}, "the lowest form, in r²SCAN": {"form": "The guest is on a site of Nb, 0.11 Å from its centre. Empty or shared site: Al (2.8 Å from the guest). An atom of Nb (2.7 Å from the guest) stands on a site of Al.", "guest's nearest atoms' distances, Å": {"Al": [2.63, 2.63, 2.8, 2.81, 2.83, 2.83, 2.85, 2.85, 2.87, 2.87], "Nb": [2.73]}, "guest's Bader charge, e": -2.74, "guest's Bader volume, Å³": 31.0, "guest's moment, μB": 0.0, "relaxation volume, Å³": -1.9, "atoms around the guest (x y z from it, Å)": "Al -1.79 1.92 0.00; Al -1.81 -1.91 0.00; Nb 1.99 -1.86 0.00; Al -1.82 0.01 -2.14; Al -1.82 0.01 2.14; Al 0.11 1.91 -2.08; Al 0.11 1.91 2.08; Al 0.08 -1.91 2.12; Al 0.08 -1.91 -2.12; Al 2.01 0.08 2.04; Al 2.01 0.07 -2.04"}, "the highest saddle, in r²SCAN": {"on a hop in which": "an atom of Al moves 2.41 Å", "that atom's nearest atoms' distances, Å": {"Nb": [2.62, 2.64], "Al": [2.63, 2.65, 2.87, 2.92, 2.96], "W": [2.92]}, "guest's nearest atoms' distances, Å": {"Al": [2.72, 2.76, 2.81, 2.86, 2.88, 2.9, 2.92, 2.92], "Nb": [2.75, 2.8, 2.84, 2.91]}, "guest's Bader charge, e": -1.57, "guest's Bader volume, Å³": 25.1, "guest's moment, μB": 0.0, "relaxation volume, Å³": 0.3, "atoms around the guest (x y z from it, Å)": "Al 1.97 -1.88 0.01; Nb -1.77 0.16 -2.10; Al -1.83 2.07 0.02; Nb 0.12 -1.73 2.20; Al -1.83 0.11 2.13; Nb 1.96 0.13 -2.05; Al 1.99 2.05 0.02; Al 0.09 -1.80 -2.25; Al 2.03 0.14 2.07; Nb 0.09 2.02 2.09; Al -0.84 -2.80 -0.01; Al 0.09 2.08 -2.05"}, "path": {"about": "Energies here are r²SCAN's with the quicker settings, over form A, which is the lowest with the final ones. These hops can be repeated without end, and each round advances the guest by 1.92 Å along [0 1 0] on average.", "forms": {"A": {"energy, eV": 0.0, "form": "The guest is on a site of Nb, 0.11 Å from its centre. Empty or shared site: Al (2.8 Å from the guest). An atom of Nb (2.7 Å from the guest) stands on a site of Al."}, "B": {"energy, eV": 0.47, "form": "The guest is on a site of Al, 0.11 Å from its centre. Empty site: Al (2.8 Å from the guest)."}, "C": {"energy, eV": 0.74, "form": "The guest is on a site of Al, 0.06 Å from its centre. Empty site: Al (3.8 Å from the guest)."}, "D": {"energy, eV": 1.0, "form": "The guest is on a site of Al, 0.22 Å from its centre. Empty site: Al (2.5 Å from the guest)."}}, "hops": [{"from": "B", "to": "C", "in which": "an atom of Al moves 2.61 Å", "top, eV": 1.48}, {"from": "C", "to": "D", "in which": "an atom of Al moves 2.41 Å", "top, eV": 1.5}, {"from": "D", "to": "D", "in which": "the guest moves 2.28 Å", "top, eV": 1.35}, {"from": "D", "to": "C", "in which": "an atom of Al moves 2.41 Å", "top, eV": 1.5}, {"from": "C", "to": "B", "in which": "an atom of Al moves 2.61 Å", "top, eV": 1.48}]}, "notes_on_the_results": {"doubts": ["A host atom's hop limits the path, and atoms can take wrong sites well under its top. Cycles with two host atoms on wrong sites weren't tried, so the barrier is an upper bound.", "The host's atoms are arranged otherwise in the lowest pair than round the lone vacancy. The other methods take r²SCAN's choice for each, which may itself make their binding energies differ."]}, "run_times": ["r²SCAN relaxation of the perfect supercell, in our DFT code (108 atoms): 38 s on 16 vCPUs (AMD EPYC).", "r²SCAN single points at the full cutoff, on the fine mesh with a search for lower electronic states, and on the coarse mesh, in our DFT code, 8 runs (107 to 108 atoms): 20 to 30 s each on one H100.", "single points in PBEsol, RPBE, optB86b-vdW, in our DFT code, 4 runs (107 to 108 atoms): 9 to 27 s each on one H100.", "relaxations of a reference crystal or molecule in each functional, in our DFT code, 8 runs (1 to 4 atoms): 4 to 50 s each on 8 vCPUs (AMD EPYC, Intel Xeon).", "a search for forms and paths with the learned potential PET-OMat-S 1.0, which only proposes structures (107 atoms): 522 s on 8 vCPUs (AMD EPYC).", "a stretch of the search for the lowest path, which is many r²SCAN relaxations and elastic bands, in our DFT code (107 atoms): 178 s on one H100.", "a search for single sites' forms with the learned potential PET-OMat-S 1.0, which only proposes structures, 2 runs (107 to 108 atoms): 104 to 276 s each on 4 vCPUs (AMD EPYC, Intel Xeon).", "r²SCAN relaxations of one site, in our DFT code, 2 runs (107 to 108 atoms): 128 to 367 s each on 8 vCPUs (AMD EPYC, AMD EPYC 9755)."]}